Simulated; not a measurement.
{"formula": "Co21B6Sb2", "space_group": "Fm-3m", "property": "Raman spectrum", "method": {"name": "harmonic modes at Γ, from force constants by displacements in r²SCAN", "program": "Our DFT code for the force constants for the crystal's structure, with our own scripts for the modes and their symmetries", "known_error": "In our tests on 8 metals, half of 23 measured Raman lines were met within 2.1%, but three were 13 to 15% off. In a Co-rich magnet single modes, above all soft ones, can depend much on the PAW data, and differ much from VASP's."}, "notes": ["Only a few kinds of bond are examined in naming a mode's motion, so it may also stretch others.", "The lines' areas aren't calculated.", "Scattering by magnons is left out.", "The k-points can move a metal's low modes far: in our tests a denser mesh raised one by half in one metal, and made a large imaginary one real in another.", "The values leave out spin–orbit coupling.", "The remaining notes are on the crystal's structure and ground state.", "r²SCAN puts the magnetic metals Cr, Fe and Co too low in energy beside many of their compounds, so one that has been made can seem unstable, most of all where that element is among its competing phases.", "r²SCAN can give a metal moments that are too large, or that the real one lacks, and can choose the wrong order."], "caution": "Some of these results are doubtful; see the notes after them.", "values": {"lines_allowed_by_symmetry": 13, "strongest_line_cm-1": null, "strongest_line_percent_of_area": null, "strongest_line_efficiency_1e-9_per_cm_per_sr": null, "total_efficiency_1e-9_per_cm_per_sr": null, "lines": [{"frequency_cm-1": 100, "symmetry": "T2g", "kinetic_energy_and_motion": "Sb 67%, Co 33%"}, {"frequency_cm-1": 171, "symmetry": "Eg", "kinetic_energy_and_motion": "Co 93%"}, {"frequency_cm-1": 188, "symmetry": "T2g", "kinetic_energy_and_motion": "Co 99%"}, {"frequency_cm-1": 226, "symmetry": "A1g", "kinetic_energy_and_motion": "Co 97%"}, {"frequency_cm-1": 236, "symmetry": "Eg", "kinetic_energy_and_motion": "Co 97%"}, {"frequency_cm-1": 241, "symmetry": "T2g", "kinetic_energy_and_motion": "Co 95%"}, {"frequency_cm-1": 253, "symmetry": "T2g", "kinetic_energy_and_motion": "Co 82%, Sb 18%"}, {"frequency_cm-1": 290, "symmetry": "T2g", "kinetic_energy_and_motion": "Co 89%"}, {"frequency_cm-1": 303, "symmetry": "A1g", "kinetic_energy_and_motion": "Co 98%"}, {"frequency_cm-1": 303, "symmetry": "Eg", "kinetic_energy_and_motion": "Co 97%"}, {"frequency_cm-1": 489, "symmetry": "Eg", "kinetic_energy_and_motion": "B 88%; stretches Co–B"}, {"frequency_cm-1": 490, "symmetry": "A1g", "kinetic_energy_and_motion": "B 96%; stretches Co–B"}, {"frequency_cm-1": 549, "symmetry": "T2g", "kinetic_energy_and_motion": "B 98%; stretches Co–B"}], "optical_modes_by_where_symmetry_allows_them": {"Raman": "3A1g + 4Eg + 6T2g", "infrared": "8T1u", "neither Raman nor infrared": "A2g + 2A2u + 2Eu + 4T1g + 4T2u"}}, "structure": {"cell": {"a": 10.501}, "sites": [["Co", "4a", 0, 0, 0], ["Co", "32f", 0.3837, 0.3837, 0.3837], ["Co", "48h", 0, 0.1695, 0.1695], ["B", "24e", 0.2771, 0, 0], ["Sb", "8c", 0.25, 0.25, 0.25]], "relaxed_in": "r²SCAN", "starting_structure": "a measured one from the Crystallography Open Database"}, "ground_state": {"method": "r²SCAN", "program": "our DFT code", "energy_above_hull_meV_per_atom": 49, "magnetic_order": "ferromagnetic"}, "notes_on_the_results": {"notes": ["In r²SCAN the crystal has no gap, so any laser would be in resonance.", "Its stability wasn't tested further by a spectrum from frozen waves.", "The structure was relaxed with older ones, and in this build has forces of up to 0.05 eV/Å, so relaxing it again could move the frequencies, and any shifts more.", "Our DFT code estimates that the displacements' finite size may move the frequencies by up to about 1%, so lines that are closer than that may be in the other order.", "The spins follow the vibrations here. Real ones may be too slow for that, which would raise some frequencies."]}, "run_times": {"this_property": ["Our DFT code, r²SCAN finite-difference Γ-point phonons with their ground state (29 atoms, 7×7×7 k-mesh, spin-polarised): 17 min on 60 vCPUs (Intel Xeon)."]}}